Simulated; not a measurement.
{"formula": "Y5Ta2O12", "space_group": "C2/m", "property": "surface energy and work function", "of": {"face": "(1 0 0)", "termination": "Y, with Y at 0.08 Å and 2 O at 0.40 Å beneath it as cut"}, "method": {"name": "r²SCAN on a slab", "program": "dft", "known_error": "In our r²SCAN tests, work functions were 0.2 eV too low on average and up to 0.7 (37 faces of 16 crystals), and five elements' mean surface energies within 21% of measurement; compounds' are untested."}, "notes": ["The surface stress is rough: in our test on one face of a metal, it went from 0.8 to 1.9 N/m with the mesh and the thickness.", "The cut breaks 18.5 Y–O (2.27 to 2.30 Å) bonds per nm², for the two new faces together.", "The slab is bare and stoichiometric. A learned potential (PET-OMat) chose its cut and starting positions, from which r²SCAN relaxed it. A reconstruction may have been missed, and no other thickness was tried.", "The values leave out spin–orbit coupling."], "structure": {"cell": {"a": 12.371, "b": 5.854, "c": 7.373, "beta": 107.43}, "sites": [["Y", "2a", 0, 0, 0], ["Y", "4i", 0.3014, 0, 0.1366], ["Y", "4i", 0.3082, 0, 0.6746], ["Ta", "4h", 0, 0.2424, 0.5], ["O", "4i", 0.0008, 0, 0.3068], ["O", "4i", 0.499, 0, 0.6946], ["O", "8j", 0.1542, 0.2504, 0.0741], ["O", "8j", 0.1649, 0.2656, 0.5845]], "relaxed_in": "r²SCAN", "starting_structure": "a calculated one from the Alexandria database", "slab": {"atoms": 38, "thickness_A": 11.8, "surface_cell": {"a": 5.85, "b": 7.37, "gamma": 90.0}}}, "values": {"surface_energy_J_per_m2": 1.63, "work_function_eV": 1.48, "tensile_surface_stress_averaged_over_directions_N_per_m": -0.6, "outer_atoms_move_out_from_slab_middle_A": {"Y": -0.33}}, "ground_state": {"method": "r²SCAN", "program": "dft", "energy_above_hull_meV_per_atom": 37, "magnetic_order": "none"}, "run_times": {"this_property": ["The learned potential PET-OMat, first guess at the structure, which DFT may not use (19 atoms): 14 s on 4 vCPUs (Intel Xeon).", "The learned potential PET-OMat, screening and relaxations of candidate slabs, 4 runs: from 85 s (at most 112 atoms, 1 face) to 5.1 min (at most 112 atoms, 14 faces) on 16 vCPUs, summing to 12 min.", "r²SCAN relaxation in a fixed cell, 3 runs (cell with vacuum): from 32 s (38 atoms, 35 k-points, 6 steps) to 2.9 min (76 atoms, 24 k-points, 10 steps) on 16 vCPUs (AMD EPYC), summing to 4.8 min.", "r²SCAN single point, 6 runs: from 37 s (19 atoms, 10×10×10 k-mesh) to 1.8 min (76 atoms, 40 k-points, cell with vacuum) on 16 vCPUs (AMD EPYC), summing to 6.3 min.", "r²SCAN single point with band energies (76 atoms, 40 k-points, bands at 17 k-points, cell with vacuum): 2.1 min on 16 vCPUs (AMD EPYC).", "Together these used 6.8 vCPU-hours.", "These runs were for 3 cuts of its faces together."]}}